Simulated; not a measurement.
{"formula": "Mg8ZnGa2", "space_group": "C2/m", "property": "surface energy and work function", "of": {"face": "(0 1 0)", "termination": "Mg8ZnGa2, with Mg8ZnGa2 at 2.28 Å beneath it as cut"}, "method": {"name": "r²SCAN on a slab", "program": "dft", "known_error": "In our r²SCAN tests, work functions were 0.2 eV too low on average and up to 0.7 (37 faces of 16 crystals), and five elements' mean surface energies within 21% of measurement; compounds' are untested."}, "notes": ["The surface stress is rough: in our test on one face of a metal, it went from 0.8 to 1.9 N/m with the mesh and the thickness.", "The cut breaks 18.5 Mg–Mg (2.98 to 3.34 Å), 12.3 Mg–Ga (2.79 to 3.01 Å) and 4.1 Mg–Zn (2.81 Å) bonds per nm², for the two new faces together.", "The slab is bare and stoichiometric. A learned potential (PET-OMat) chose its cut and starting positions, from which r²SCAN relaxed it, with its middle held. A reconstruction may have been missed, and no other thickness was tried."], "values": {"surface_energy_J_per_m2": 0.78, "work_function_eV": 3.84, "tensile_surface_stress_averaged_over_directions_N_per_m": 1.4, "outer_atoms_move_out_from_slab_middle_A": {"Mg": {"least": -0.1, "greatest": 0.29}, "Ga": 0.06, "Zn": 0.01}}, "structure": {"cell": {"a": 15.764, "b": 4.564, "c": 6.719, "beta": 113.09}, "sites": [["Mg", "4i", 0.0958, 0, 0.4467], ["Mg", "4i", 0.1659, 0, 0.9365], ["Mg", "4i", 0.3101, 0, 0.7235], ["Mg", "4i", 0.4761, 0, 0.2172], ["Zn", "2a", 0, 0, 0], ["Ga", "4i", 0.3207, 0, 0.321]], "relaxed_in": "r²SCAN", "starting_structure": "a calculated one from the Alexandria database", "slab": {"atoms": 55, "thickness_A": 11.4, "surface_cell": {"a": 6.72, "b": 14.51, "gamma": 87.9}}}, "ground_state": {"method": "r²SCAN", "program": "dft", "energy_above_hull_meV_per_atom": 33, "magnetic_order": "none"}, "notes_on_the_results": {"notes": ["Relaxing forms new Mg–Ga bonds of 2.98 Å in place of severed ones."]}, "run_times": {"this_property": ["The learned potential PET-OMat, first guess at the structure, which DFT may not use (11 atoms): 10 s on 4 vCPUs (AMD EPYC).", "The learned potential PET-OMat, screening and relaxations of candidate slabs, 4 runs (at most 112 atoms): from 60 s (1 face) to 8.3 min (15 faces) on 16 vCPUs (Intel Xeon), summing to 14 min.", "r²SCAN relaxation in a fixed cell, 3 runs (cell with vacuum): from 35 s (22 atoms, 48 k-points, 5 steps) to 50 s (55 atoms, 18 k-points, 4 steps) on 16 vCPUs (Intel Xeon), summing to 2.1 min.", "r²SCAN single point, 6 runs: from 30 s (22 atoms, 84 k-points, cell with vacuum) to 73 s (55 atoms, 36 k-points, cell with vacuum) on 16 vCPUs (Intel Xeon), summing to 4.2 min.", "Together these used 5.5 vCPU-hours.", "These runs were for 3 cuts of its faces together."]}}